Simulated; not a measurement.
{"formula": "Ac2ZnMnO6", "space_group": "C2/m", "property": "effective masses", "method": {"name": "r²SCAN+U without spin–orbit coupling or phonons, as the bare bands' conductivity masses, averaged over each edge's carriers at 300 K", "program": "The DFT code and BoltzTraP2 26.3.1", "known_error": "We have no test on magnets, whose masses depend strongly on the functional and the U."}, "notes": ["A carrier's mass is the harmonic mean over directions.", "The distance to the next band is the least at one k-point, among the states within 0.1 eV of the edge.", "The masses are averaged over magnetic domains.", "The moments are held in their order, which a real crystal may have lost at 300 K. Another order, even of nearly the same energy, can halve or double a heavy mass.", "These masses can depend strongly on the U, and with the same U two codes differed by a quarter in one of our tests. Real carriers in such a crystal may hop as small polarons, which are left out.", "The remaining notes are on the crystal's structure and ground state.", "In our tests on oxides, the gap in r²SCAN with a U missed measured ones by 0.5 eV on average, and was about as often too wide as too narrow.", "r²SCAN+U can choose the wrong magnetic order, or give one to a crystal that really has none."], "structure": {"cell": {"a": 9.667, "b": 5.575, "c": 5.617, "beta": 125.43}, "sites": [["Zn", "2a", 0, 0, 0], ["Mn", "2d", 0, 0.5, 0.5], ["Ac", "4i", 0.2499, 0, 0.7489], ["O", "4i", 0.2597, 0, 0.2183], ["O", "8j", 0.0215, 0.2592, 0.2821]], "relaxed_in": "r²SCAN+U (U = 1.7 eV on Mn)", "starting_structure": "a calculated one from the Alexandria database"}, "values": {"electron_mass_mₑ": 0.89, "electron_masses_by_direction_mₑ": {"along b": 0.88, "at 4° from c": 0.89, "at 4° from the normal to the bc plane": 0.91}, "electron_density_of_states_mass_mₑ": 0.86, "effective_density_of_conduction_states_at_300_K_per_cm3": 2e+19, "distance_to_the_next_conduction_band_of_its_spin_eV": 0.58, "hole_mass_mₑ": 1.2, "hole_masses_by_direction_mₑ": {"along b": 1.0, "at 5° from the normal to the bc plane": 1.1, "at 5° from c": 1.4}, "hole_density_of_states_mass_mₑ": 5.3, "effective_density_of_valence_states_at_300_K_per_cm3": 3.1e+20, "distance_to_the_next_valence_band_of_its_spin_eV": 0.0}, "ground_state": {"method": "r²SCAN+U", "program": "dft", "energy_above_hull_meV_per_atom": 0, "magnetic_order": "antiferromagnetic"}, "notes_on_the_results": {"notes": ["The magnetic cell is twice as large as the crystal's primitive cell. That folds the bands, so the next band can be the same one, brought from another wavevector."]}, "run_times": {"this_property": ["r²SCAN+U single point with band energies, 6 runs (20 atoms, 192 k-points, spin-polarised): from 39 s (bands at 1 k-point) to 95 s (bands at 255 k-points) on 16 vCPUs (AMD EPYC), summing to 7.8 min.", "BoltzTraP2, band interpolation and Boltzmann transport (20 atoms, 12 bands, 626 irreducible k-points): 13 s on 4 vCPUs (AMD EPYC).", "Together these used 2.1 vCPU-hours."]}}